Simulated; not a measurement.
{"material": "amorphous SiO₂/largely crystalline HfO₂ with an oxide layer of 75% Al and 25% Nb", "family": "dipole layers between amorphous silica and largely crystalline hafnia", "design": {"dopant": "Nb", "codopant": "Al", "share": 75}, "added_cations_1e14_per_cm2": {"Al": 5.44, "Nb": 1.81}, "method": "Learned potentials made this structure. NEP89 quenched the two films, and PET-MAD relaxed them, and then, with every mass set to 25 u, melted the middle of the stack at 5000 K, held it at 3200 K for 4.5 ps, cooled it to 1400 K in 9 ps and then to 100 K, and relaxed it. r²SCAN at 500 eV (PAW, Γ point, dipole correction) then relaxed it for up to 12 steps, towards 0.12 eV/Å. Atoms tagged 0 stayed where the potentials put them, and those tagged 2 moved as one body. The undoped stacks' and crystalline oxides' values were calculated beforehand in the DFT code, with the same PAW files. A threshold shift is the vacuum step of a blank, which is the same stack with a layer of HfO₂, less this stack's.", "check_against_measurements": "This method missed its check: for six elements, differences between mean shifts were 0.32 V off, where 0.25 was allowed and predicting no change gives 0.44. That supports a large change's direction, and not its size. The other quantities are unchecked. Measured with Al alone, in other stacks: +40 mV for each 10¹⁴/cm² (Suarez-Segovia et al., IEEE Electron Device Letters), and +0.12 V for 0.56 nm of its oxide (Zheng et al., IEEE Transactions on Electron Devices, 2022). No measured shift was compared for Nb.", "limits": "There is no silicon channel, gate metal or fixed charge, and the layer was put at the interface by hand. The potentials have no explicit long-range electrostatics. PET-MAD's energies favour large dipoles more than r²SCAN's do, so it probably exaggerates differences between layers. The slab's free faces can set its gap. The melt's height is fixed by an assumed volume for each oxide, which the added thickness mostly repeats.", "note": "This is one small glass. Its step scatters from glass to glass by 0.6 to 1.2 V, depending on the layer, so only the mean of many is a prediction. A state's shares are as the DFT code divides it among the atoms, and another division would give other shares.", "zero_of_the_shifts": "The blank only adds HfO₂ to HfO₂, which should shift nothing, yet its vacuum step lies 0.26 ± 0.05 V from that of the stack with no layer, for an unknown cause. So the zero of these shifts is unsure by about that much, and those from the blank were mostly more negative than the measured ones.", "threshold_shift_of_all_cells_V": {"mean": 0.291, "standard_error": 0.074, "cells": 128, "mean_from_the_stack_with_no_layer": 0.556}, "r2SCAN": {"vacuum_step_hafnia_less_silica_eV": -1.116, "slab_gap_eV": 4.127, "highest_filled_state_shares": {"O": 0.95, "Si": 0.0, "Hf": 0.04, "Al": 0.0, "Nb": 0.0}, "lowest_empty_state_shares": {"O": 0.3, "Si": 0.02, "Hf": 0.07, "Al": 0.0, "Nb": 0.6}, "threshold_shift_V": 0.014, "largest_force_left_eV_per_angstrom": 0.066, "dopants": {"Al": {"effective_coordination_number": 4.04, "oxygen_bond_angstrom": 1.79, "share_of_its_oxygens_on_Si": 0.32, "share_of_its_oxygens_on_Hf": 0.63}, "Nb": {"effective_coordination_number": 4.17, "oxygen_bond_angstrom": 1.892, "share_of_its_oxygens_on_Si": 0.2, "share_of_its_oxygens_on_Hf": 0.6}}, "Si_O_Si_bridges": 44, "oxygens_on_one_Si": 8, "O_O_bonds": 0}, "structure_from_the_learned_potentials": {"cell_angstrom": [10.5, 10.5, 29.0], "elements": "O Si O Si O O Si Si O Si O Si O O O O Si O O O O Si Si O O O Si O O O O O Si O O O O Si O O O O Si O O Si Si Si O O O Si O O Si O O O O O O Si Si O O O O O Si Si Si Si O O O O O Hf O Hf O Hf O O O O Hf O O O Hf O O O Hf Hf O O O O O Hf O O O Hf O O O O O Hf Hf Hf Hf Hf Hf O O Hf O O O O Hf Hf O Hf O O Hf O Hf O O O O Hf Hf Hf O O O O Al O Al Al Nb O O Al O O Al O Al Nb O O O O O O O O", "tags": "1100011110000011101010000110011010101000100101000000110010011111111111001212111211112212122112111112212212221221121221222122121222221111221212111111111111111111111111", "positions_angstrom": [[8.021, 5.885, 15.006], [6.946, 2.325, 11.261], [5.775, 4.204, 5.631], [0.482, 7.724, 6.274], [7.397, 4.171, 7.641], [3.113, 3.774, 9.982], [5.685, 10.38, 11.026], [2.412, 8.325, 14.759], [6.772, 3.689, 12.144], [7.151, 4.893, 6.194], [1.87, 5.605, 8.51], [2.647, 4.184, 8.52], [4.549, 8.046, 6.532], [10.038, 4.964, 7.506], [6.962, 2.737, 9.717], [5.579, 5.817, 11.152], [5.638, 7.004, 10.013], [0.224, 9.252, 5.73], [7.109, 7.782, 9.997], [6.677, 8.81, 7.645], [5.68, 1.398, 11.604], [1.114, 0.074, 6.183], [10.056, 5.0, 5.875], [2.691, 8.866, 8.436], [0.391, 0.531, 7.551], [8.411, 3.48, 16.422], [2.704, 3.483, 11.489], [0.072, 7.45, 7.85], [1.223, 1.496, 5.402], [10.343, 5.734, 10.086], [0.208, 0.775, 12.068], [8.544, 4.627, 5.37], [3.315, 9.137, 9.909], [0.797, 4.043, 5.394], [2.406, 0.038, 13.269], [3.434, 2.932, 5.686], [6.958, 10.246, 9.992], [5.918, 7.465, 7.163], [4.088, 4.281, 7.785], [10.306, 6.548, 5.392], [6.3, 7.94, 14.486], [8.363, 1.619, 7.736], [0.286, 5.98, 8.53], [9.944, 3.385, 11.291], [2.669, 10.062, 6.236], [5.483, 4.694, 12.296], [9.507, 0.617, 8.358], [7.537, 9.067, 8.991], [5.611, 6.534, 8.456], [2.092, 7.518, 6.222], [8.942, 9.605, 8.463], [4.738, 3.371, 6.588], [8.24, 1.519, 11.727], [9.936, 1.306, 9.729], [7.131, 2.637, 8.126], [1.788, 3.089, 7.648], [9.835, 5.716, 12.71], [5.706, 2.26, 7.359], [6.842, 6.506, 6.226], [4.045, 3.819, 12.431], [4.409, 10.318, 10.026], [9.75, 1.778, 11.247], [5.309, 9.045, 13.899], [5.64, 9.387, 12.307], [1.583, 4.565, 11.906], [4.24, 7.824, 10.303], [3.801, 8.362, 13.935], [2.08, 9.708, 10.821], [1.79, 0.435, 11.877], [0.017, 4.894, 11.507], [1.808, 2.898, 6.01], [3.081, 8.616, 6.87], [7.559, 0.01, 18.048], [2.079, 8.986, 23.626], [2.072, 0.056, 19.967], [5.579, 8.984, 23.622], [5.783, 7.963, 19.624], [0.321, 6.511, 19.523], [5.465, 5.925, 16.484], [3.83, 2.587, 23.188], [1.801, 7.792, 19.088], [5.597, 4.472, 18.116], [3.492, 5.657, 18.036], [2.397, 0.808, 17.651], [3.832, 4.056, 21.797], [7.332, 4.055, 21.806], [7.434, 3.974, 14.737], [2.088, 6.543, 23.57], [4.934, 0.747, 17.434], [0.329, 4.059, 21.809], [7.329, 2.582, 23.192], [3.907, 8.744, 18.254], [2.702, 7.508, 16.166], [9.079, 6.542, 23.577], [3.775, 7.048, 19.524], [0.339, 1.193, 19.343], [0.518, 4.874, 18.311], [8.735, 2.672, 14.113], [9.218, 7.74, 18.91], [2.083, 3.735, 23.618], [7.333, 1.33, 21.606], [5.783, 9.527, 18.225], [3.838, 6.584, 21.611], [0.322, 1.333, 21.611], [7.52, 5.423, 17.997], [5.582, 5.174, 22.094], [0.327, 9.305, 21.812], [7.332, 6.583, 21.615], [5.784, 2.933, 15.498], [3.828, 9.304, 21.805], [9.077, 3.734, 23.626], [9.109, 3.956, 18.306], [3.556, 1.384, 19.164], [3.831, 7.836, 23.198], [2.051, 9.368, 17.654], [0.329, 7.838, 23.205], [9.079, 5.175, 22.101], [2.193, 5.472, 20.076], [5.581, 1.291, 23.558], [7.33, 7.835, 23.202], [3.828, 1.33, 21.606], [9.146, 0.141, 20.052], [7.332, 9.302, 21.807], [5.581, 6.54, 23.571], [8.97, 9.174, 17.22], [0.328, 2.587, 23.196], [3.61, 1.951, 14.933], [5.58, 10.418, 22.089], [0.332, 6.585, 21.62], [9.077, 8.986, 23.63], [2.078, 10.422, 22.094], [5.577, 3.732, 23.618], [7.471, 6.798, 19.425], [7.056, 8.093, 17.24], [0.151, 9.93, 18.009], [9.043, 5.403, 20.005], [2.078, 1.295, 23.562], [9.078, 10.422, 22.095], [7.543, 1.356, 19.566], [2.082, 5.175, 22.096], [5.57, 0.326, 19.881], [9.076, 1.292, 23.569], [0.813, 1.825, 14.955], [5.519, 5.458, 19.842], [2.232, 0.868, 14.777], [6.846, 2.997, 18.635], [2.301, 4.22, 18.779], [5.052, 1.27, 15.76], [10.078, 6.522, 14.545], [9.567, 7.869, 15.878], [2.079, 9.751, 15.583], [3.657, 6.039, 16.298], [9.193, 2.618, 19.761], [9.007, 0.22, 15.815], [4.264, 3.635, 14.599], [3.209, 4.712, 15.353], [6.797, 6.955, 15.815], [9.636, 1.924, 15.673], [5.594, 4.91, 13.891], [1.144, 7.649, 14.036], [0.254, 5.239, 15.438], [5.41, 10.363, 14.827], [10.2, 2.206, 17.556], [2.391, 1.919, 11.516], [3.957, 3.28, 18.492], [1.823, 2.652, 19.505]]}, "structure_after_r2SCAN": {"cell_angstrom": [10.5, 10.5, 29.0], "elements": "O Si O Si O O Si Si O Si O Si O O O O Si O O O O Si Si O O O Si O O O O O Si O O O O Si O O O O Si O O Si Si Si O O O Si O O Si O O O O O O Si Si O O O O O Si Si Si Si O O O O O Hf O Hf O Hf O O O O Hf O O O Hf O O O Hf Hf O O O O O Hf O O O Hf O O O O O Hf Hf Hf Hf Hf Hf O O Hf O O O O Hf Hf O Hf O O Hf O Hf O O O O Hf Hf Hf O O O O Al O Al Al Nb O O Al O O Al O Al Nb O O O O O O O O", "tags": "1100011110000011101010000110011010101000100101000000110010011111111111001212111211112212122112111112212212221221121221222122121222221111221212111111111111111111111111", "positions_angstrom": [[8.235, 6.051, 14.882], [6.994, 2.361, 11.253], [5.775, 4.204, 5.631], [0.482, 7.724, 6.274], [7.397, 4.171, 7.641], [3.147, 3.808, 9.974], [5.701, 10.455, 10.961], [2.61, 8.476, 14.716], [6.837, 3.738, 12.111], [7.151, 4.893, 6.194], [1.87, 5.605, 8.51], [2.647, 4.184, 8.52], [4.549, 8.046, 6.532], [10.038, 4.964, 7.506], [7.008, 2.767, 9.712], [5.611, 5.85, 11.111], [5.649, 7.04, 9.999], [0.224, 9.252, 5.73], [7.127, 7.802, 9.996], [6.677, 8.81, 7.645], [5.7, 1.465, 11.554], [1.114, 0.074, 6.183], [10.056, 5.0, 5.875], [2.691, 8.866, 8.436], [0.391, 0.531, 7.551], [8.668, 3.653, 16.295], [2.762, 3.533, 11.487], [0.072, 7.45, 7.85], [1.223, 1.496, 5.402], [10.346, 5.743, 10.078], [0.265, 0.809, 12.082], [8.544, 4.627, 5.37], [3.33, 9.181, 9.894], [0.797, 4.043, 5.394], [2.566, 0.128, 13.226], [3.434, 2.932, 5.686], [6.958, 10.291, 9.924], [5.918, 7.465, 7.163], [4.088, 4.281, 7.785], [10.306, 6.548, 5.392], [6.563, 8.123, 14.391], [8.363, 1.619, 7.736], [0.286, 5.98, 8.53], [9.998, 3.404, 11.264], [2.669, 10.062, 6.236], [5.545, 4.741, 12.257], [9.507, 0.617, 8.358], [7.537, 9.067, 8.991], [5.611, 6.534, 8.456], [2.092, 7.518, 6.222], [8.942, 9.605, 8.463], [4.738, 3.371, 6.588], [8.274, 1.543, 11.738], [9.942, 1.288, 9.74], [7.131, 2.637, 8.126], [1.788, 3.089, 7.648], [9.924, 5.789, 12.678], [5.706, 2.26, 7.359], [6.842, 6.506, 6.226], [4.114, 3.886, 12.399], [4.414, 10.377, 9.978], [9.79, 1.794, 11.253], [5.513, 9.183, 13.838], [5.736, 9.462, 12.228], [1.633, 4.608, 11.895], [4.27, 7.881, 10.295], [4.023, 8.484, 13.935], [2.11, 9.753, 10.817], [1.85, 0.492, 11.871], [0.067, 4.914, 11.493], [1.808, 2.898, 6.01], [3.081, 8.616, 6.87], [7.904, 0.219, 17.919], [2.458, 9.215, 23.488], [2.442, 0.269, 19.803], [5.958, 9.213, 23.484], [6.156, 8.204, 19.541], [0.687, 6.732, 19.392], [5.75, 6.134, 16.354], [4.209, 2.816, 23.05], [2.178, 8.029, 19.052], [5.948, 4.686, 17.981], [3.844, 5.871, 17.946], [2.738, 1.035, 17.516], [4.211, 4.285, 21.659], [7.711, 4.284, 21.668], [7.658, 4.145, 14.636], [2.467, 6.772, 23.432], [5.256, 0.941, 17.348], [0.708, 4.288, 21.671], [7.708, 2.811, 23.054], [4.284, 8.897, 18.078], [2.894, 7.649, 16.116], [9.458, 6.771, 23.439], [4.154, 7.263, 19.412], [0.698, 1.43, 19.178], [0.884, 5.101, 18.174], [8.968, 2.871, 13.983], [9.582, 7.946, 18.755], [2.462, 3.964, 23.48], [7.712, 1.559, 21.468], [6.129, 9.728, 18.131], [4.217, 6.813, 21.473], [0.701, 1.562, 21.473], [7.865, 5.655, 17.835], [5.961, 5.402, 21.956], [0.706, 9.534, 21.674], [7.711, 6.812, 21.477], [6.028, 3.096, 15.447], [4.207, 9.533, 21.667], [9.456, 3.962, 23.488], [9.464, 4.184, 18.142], [3.922, 1.616, 19.033], [4.21, 8.064, 23.06], [2.401, 9.585, 17.619], [0.708, 8.067, 23.067], [9.458, 5.403, 21.963], [2.55, 5.68, 19.947], [5.96, 1.519, 23.42], [7.709, 8.063, 23.064], [4.207, 1.558, 21.468], [9.516, 0.378, 19.908], [7.711, 9.531, 21.669], [5.96, 6.769, 23.433], [9.3, 9.394, 17.098], [0.707, 2.815, 23.058], [3.86, 2.088, 14.861], [5.96, 10.647, 21.95], [0.711, 6.814, 21.482], [9.456, 9.214, 23.492], [2.457, 10.65, 21.956], [5.956, 3.961, 23.48], [7.833, 7.011, 19.285], [7.374, 8.298, 17.137], [0.486, 10.131, 17.88], [9.406, 5.626, 19.854], [2.457, 1.523, 23.424], [9.457, 10.651, 21.957], [7.904, 1.582, 19.432], [2.462, 5.404, 21.958], [5.941, 0.552, 19.763], [9.455, 1.52, 23.431], [1.102, 2.061, 14.774], [5.899, 5.691, 19.698], [2.472, 1.015, 14.72], [7.198, 3.231, 18.537], [2.657, 4.443, 18.639], [5.313, 1.428, 15.671], [10.285, 6.68, 14.452], [9.763, 8.056, 15.723], [2.306, 9.909, 15.535], [3.932, 6.235, 16.213], [9.564, 2.85, 19.593], [9.347, 0.436, 15.684], [4.469, 3.779, 14.614], [3.427, 4.842, 15.399], [7.093, 7.162, 15.725], [9.932, 2.148, 15.519], [5.708, 5.029, 13.829], [1.368, 7.792, 13.952], [0.428, 5.407, 15.388], [5.636, 10.525, 14.726], [10.55, 2.45, 17.383], [2.426, 1.977, 11.489], [4.317, 3.502, 18.371], [2.183, 2.876, 19.365]]}, "run_times": ["melt and quench of 2 cells with the learned potential PET-MAD, 64 runs (166 atoms): 2,433 to 7,485 s each on 4 vCPUs (AMD EPYC, Intel Xeon).", "r²SCAN relaxation, 128 runs (166 atoms): 93 to 1,123 s each on 16 vCPUs (AMD EPYC, Intel Xeon).", "HSE06 single point, 4 runs (166 atoms): 483 to 681 s each on 16 vCPUs (AMD EPYC)."]}